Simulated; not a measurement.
{"formula": "ZnPt3O8", "space_group": "R-3m", "property": "band gap", "method": {"name": "HSE06, without phonons or spin–orbit coupling", "program": "dft", "known_error": "In our tests HSE06 and r²SCAN disagreed on which magnets are half-metals, as on Co₂MnSi and Co₂FeSi, and we have no test of one spin's gap against measurement."}, "notes": ["HSE06 exaggerates a metal's splitting of the spins, and can make a half-metal of one that really has no such gap, or no moments.", "The calculation keeps the crystal's symmetry, so it could miss a gap that needs orbitals or charges to order, or atoms to pair.", "Spin–orbit coupling, which is left out, can open a gap in a partly filled 4d or 5d shell.", "The remaining notes are on the crystal's structure and ground state.", "Without a U, r²SCAN+rVV10 can turn an insulating oxide or halide with moments into a metal.", "r²SCAN+rVV10 can give a metal moments that are too large, or that the real one lacks, and can choose the wrong order."], "structure": {"cell": {"a": 6.211, "c": 12.484}, "sites": [["Zn", "3a", 0, 0, 0], ["Pt", "9e", 0.5, 0, 0], ["O", "6c", 0, 0, 0.2561], ["O", "18h", 0.1599, 0.8401, 0.593]], "relaxed_in": "r²SCAN+rVV10", "starting_structure": "a calculated one from the Alexandria database"}, "values": {"band_gap_eV": 0.0, "gap_of_one_spin_eV": 3.6, "sizes_of_the_largest_moments_within_atomic_spheres_μB": {"O": 0.2, "Pt": 0.19}}, "ground_state": {"method": "r²SCAN+rVV10", "program": "dft", "energy_above_hull_meV_per_atom": 160, "band_gap_eV": 0.0, "band_gap_with_spin_orbit_eV": 0.0, "magnetic_order": "ferromagnetic"}, "notes_on_the_results": {"notes": ["It is a half-metal in HSE06: the majority spin has a gap of 3.60 eV, with the Fermi level about 1.2 eV above the gap's lower edge.", "In r²SCAN+rVV10 it is a half-metal too."]}, "run_times": {"this_property": ["HSE06 single point with band energies (12 atoms, 5×5×5 k-mesh, bands at 14 k-points, spin-polarised): 54 s on 16 vCPUs (AMD EPYC).", "PBEsol+U single point (12 atoms, 3×3×3 k-mesh, spin-polarised): 6 s on 4 vCPUs (AMD EPYC).", "HSE06 single point (12 atoms, 5×5×5 k-mesh, spin-polarised): 28 s on 16 vCPUs (AMD EPYC).", "Together these used 22 vCPU-minutes."]}}